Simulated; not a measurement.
{"formula": "AlTa3N4", "space_group": "Pm-3m", "property": "relaxed structure and formation energy", "method": {"name": "r²SCAN", "program": "dft", "known_error": "On compounds other than oxides and halides in our tests, it missed measured formation enthalpies by 0.06 eV per atom and volumes by 1.6% on average. Its competing phases and elements may have used one too. Put on one zero, their energies agreed within 0.13 meV per atom in nine of ten, but about one magnetic run in fifty ended in another state."}, "notes": ["A learned potential took the relaxation's first steps, and DFT finished it. No distortion of lower symmetry was looked for, except any that an order of spins or orbitals brings, so the crystal may be unstable against one.", "The values with spin–orbit coupling rest on a further run, with no atom moved. All the others leave it out.", "The hull is built from a list of measured and predicted phases of these elements, in the same method. Most of those were relaxed by a learned potential and then loosely by DFT, which in a few left the potential's cell as it was.", "In our tests the cohesive energies of 22 transition metals missed by 0.4 eV per atom on average, and a compound carries its elements' errors in proportion.", "The states at the Fermi level are averaged over about 0.1 eV.", "A label such as N1 counts that element's sites, in the structure's order.", "The formation energy is relative to fcc Al, bcc Ta and N₂ molecules.", "Our list of phases has no other structure of this formula, so none was compared."], "caution": "Some of these results are doubtful; see the notes after them.", "structure": {"cell": {"a": 4.356}, "sites": [["Al", "1a", 0, 0, 0], ["Ta", "3c", 0, 0.5, 0.5], ["N", "1b", 0.5, 0.5, 0.5], ["N", "3d", 0.5, 0, 0]], "relaxed_in": "r²SCAN", "before_relaxation": {"source": "an ordered model of a disordered alloy, made by putting other elements into a structure from the Materials Project or the Crystallography Open Database and relaxing it with the learned potential PET-OMat", "space_group": "Pm-3m", "cell": {"a": 4.382}, "sites": [["Al", "1a", 0, 0, 0], ["Ta", "3c", 0, 0.5, 0.5], ["N", "1b", 0.5, 0.5, 0.5], ["N", "3d", 0.5, 0, 0]]}}, "values": {"formation_energy_eV_per_atom": -0.857, "energy_above_hull_meV_per_atom": 570, "cohesive_energy_eV_per_atom": 6.68, "band_gap_eV": 0.0, "states_at_fermi_level_per_eV_per_atom": 0.44, "unenhanced_sommerfeld_coefficient_mJ_per_K2_per_mol_of_atoms": 1.03, "density_g_per_cm3": 12.57, "volume_Å3_per_atom": 10.33, "magnetic_order": "none", "formation_energy_with_spin_orbit_eV_per_atom": -0.851, "band_gap_with_spin_orbit_eV": 0.0, "states_at_fermi_level_with_spin_orbit_per_eV_per_atom": 0.43, "dimensions_of_bonding": 3, "is_polar": false, "nearest_neighbours_Å": {"Al–N": 2.18, "Ta–N": 2.18}, "neighbours": {"Al": "6 N at 2.18 Å and 12 Ta at 3.08 Å [AlN₆ octahedron]", "Ta": "6 N at 2.18 Å, 4 Al at 3.08 Å and 8 Ta at 3.08 Å [TaN₆ octahedron]", "N1": "6 Ta at 2.18 Å", "N2": "2 Al at 2.18 Å and 4 Ta at 2.18 Å"}, "lowest_mixture_of_other_formulas": [{"formula": "TaN", "space_group": "P-62m", "share_of_atoms": 0.75, "formation_energy_eV_per_atom": -1.359, "structure_is_from": "the Materials Project"}, {"formula": "AlN", "space_group": "P6_3mc", "share_of_atoms": 0.25, "formation_energy_eV_per_atom": -1.631, "structure_is_from": "the Materials Project"}], "energy_above_that_mixture_meV_per_atom": 570}, "notes_on_the_results": {"notes": ["In a separate calculation of its elastic constants at 0 K, a strain lowered the structure's energy, so it came out mechanically unstable. These values are for it undistorted.", "No lower state came from starting with parallel or opposed spins."]}, "run_times": {"relaxation_and_ground_state": ["The learned potential PET-MAD, first guess at the structure, which DFT may not use (8 atoms): 11 s on 4 vCPUs (AMD EPYC).", "r²SCAN single point, 11 runs: from 4 s (8 atoms, 500 k-points, light settings) to 15 s (16 atoms, 216 k-points, spin-polarised, light settings) on 4 vCPUs (AMD EPYC), summing to 76 s.", "r²SCAN relaxation (8 atoms, 500 k-points, 4 steps): 10 s on 4 vCPUs (AMD EPYC).", "r²SCAN single point with band energies (8 atoms, 9×9×9 k-mesh, bands at 118 k-points): 8 s on 4 vCPUs (AMD EPYC).", "r²SCAN single point with density of states (8 atoms, 256 k-points, 2,048-point k-mesh for the density of states): 4 s on 4 vCPUs (AMD EPYC).", "r²SCAN+SOC single point with density of states (8 atoms, 256 k-points, 2,048-point k-mesh for the density of states): 7 s on 16 vCPUs (AMD EPYC).", "Together these used 9.1 vCPU-minutes."]}}